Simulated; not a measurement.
{"formula": "AgAsTeO6", "space_group": "P-31c", "property": "point defect", "of": {"defect": "As on Te's site"}, "method": {"name": "r²SCAN supercell at one k-point, searched from several starting structures in PBEsol, relaxed in VASP, given its energies by single points in our DFT code, corrected for its size, and set against HSE06's band edges", "program": "VASP 6.6.1 for the supercells' structures, with our DFT code for their energies, our DFT code for the band edges and the permittivity, and pydefect 0.10.1 for the correction", "known_error": "This sort of defect wasn't checked systematically, but donors' levels deeper than 0.1 eV were 0.4 eV from measured ones on average, and anion vacancies' 0.6 eV, and localised holes were up to 0.8 eV too deep; formation energies were 0.5 eV off for Schottky and Frenkel pairs, nearly all in halides, and a like calculation of neutral oxygen vacancies was 0.8 eV off. All those tests but the oxygen vacancies' had VASP's energies for the supercells, and not our DFT code's. The cells weren't relaxed again in our DFT code, which would usually change the energies only slightly. A capture's relaxation and emission peak are more sensitive to that."}, "notes": ["Charges from +1 to −1 were calculated, in a supercell of 72 atoms whose images lie 10.0 Å apart. There, at one mean-value k-point, away from Γ, VASP relaxed eight defect structures with PBEsol, and then, with r²SCAN, the best at each charge that the defect held. A relaxation stops, often at its first step in the second functional, once it is predicted to gain under 4 meV more in the first or 8 meV in the second, and that gain is counted. One that runs out of steps may have up to 50 meV left. The size correction (after Kumagai and Oba) uses a static permittivity of 6.1 to 10.9 by axis.", "Only the nearest neighbours are listed, so longer bonds may be left out.", "The remaining notes are on the crystal's structure and ground state.", "r²SCAN puts Cu's and Ag's filled d levels too high, so such a compound's gap is typically 0.8 to 1.5 eV too narrow, and can close."], "caution": "Some of these results are doubtful; see the notes after them.", "structure": {"cell": {"a": 5.023, "c": 10.606}, "sites": [["Ag", "2b", 0, 0, 0], ["As", "2c", "1/3", "2/3", 0.25], ["Te", "2d", "2/3", "1/3", 0.25], ["O", "12i", 0.0135, 0.3848, 0.1504]], "relaxed_in": "r²SCAN", "starting_structure": "a calculated one from the Alexandria database"}, "values": {"host_band_gap_eV": 2.11, "stable_charges": [0, -1], "further_charges_may_be_stable": true, "transition_levels": [{"charges": "0/-1", "above_valence_band_eV": 0.67, "below_conduction_band_eV": 1.44, "kind": "hole localised at the defect"}], "formation_energy_with_fermi_level_at_valence_band_top_eV": {"0": 0.94, "-1": 1.61}, "formation_energy_with_fermi_level_in_mid_gap_eV": 0.55, "growth_for_these_energies": {"chemical_potentials_from_elements_at_0_K_eV": {"As": -2.51, "Te": -1.69}, "in_equilibrium_with": ["solid AgAsO₃ from the Materials Project", "solid Ag₃AsO₄ from the Materials Project", "solid As₂Te₃O₁₁ from the Materials Project"]}, "opposite_growth": {"chemical_potentials_from_elements_at_0_K_eV": {"As": -2.56, "Te": -1.65}, "in_equilibrium_with": ["solid Ag₃AsO₄ from the Materials Project", "solid As₂Te₃O₁₁ from the Materials Project", "solid TeO₂ from the Materials Project"], "adds_to_formation_energy_eV": 0.09}, "unpaired_electrons": {"0": 1, "-1": 0}, "capture_of_a_carrier": {"charge_before": 0, "captures": "electron", "zero_phonon_line_eV": 1.44, "relaxation_energy_eV": 0.28, "mean_phonon_energy_meV": 57, "huang_rhys_factor": 4.9, "classical_barrier_to_nonradiative_capture_eV": 1.22, "emission_peak_if_radiative_eV": 1.16, "emission_width_at_300_K_eV": 0.33}}, "ground_state": {"method": "r²SCAN", "program": "our DFT code", "energy_above_hull_meV_per_atom": 0, "magnetic_order": "none"}, "notes_on_the_results": {"notes": ["Aligned by the mean electrostatic potential, HSE06's valence-band top lies 0.94 eV below r²SCAN's, and its conduction-band bottom 0.41 eV above r²SCAN's, whose gap is 0.76 eV with the supercell's settings. These values leave out spin–orbit coupling, which narrows the ground state's gap by 0.05 eV. Unless it is said below, a deep level stays put while those edges move, so its depth changes by that edge's shift.", "The formation energies and levels are from single points in our DFT code with r²SCAN, at the same k-point, on the structures that VASP relaxed: the perfect cell's and the defect's at a charge of −1, and also as the trapped hole distorts it. The elements' energies are our DFT code's too, as the chemical potentials are. The structures, the spins, the orbitals that decide which states count and the relaxation that follows a capture are VASP's. So are r²SCAN's own gap and band edges above, and the energy by which the perfect crystal traps a carrier, which therefore compares only roughly with the energies here.", "At the level (0/−1) the hole is localised on a pair of Ag that were 7.12 Å apart. Its energy is taken from the orbital that it empties, in the distorted cell with that orbital filled, since r²SCAN would spread it out, and moves with the valence-band top from r²SCAN to HSE06. It isn't known whether the defect can turn positive, since no starting structure put a second hole into the first one's distortion.", "At a charge of −1, it has 6 O at 1.85 Å, where Te had 6 O at 1.94 Å. At a charge of 0 the defect has the localised hole. It is shared by two Ag, which close from 7.12 to 6.98 Å and hold 46% and 21% of its orbital.", "By these energies the crystal can't form from O₂ at 1000 K and 1 bar (−1.10 eV for O), so the growth that needs the least of that gas is taken, whether or not it is the best.", "At a charge of 0 the defect can capture an electron from the conduction-band bottom, which frees 1.44 eV. The atoms then move, by 1.4 amu^½ Å in mass-weighted distance, and give 0.28 eV to phonons, so the emission peaks at 1.16 eV. Of that relaxation, 0.19 eV is the correction for the cell's size, mostly for the ions' polarisation beyond it. The motion and its forces are only those within the cell. By the forces that set off that motion, the phonons' mean energy is 57 meV, and so the Huang–Rhys factor is 4.9. That makes the band 0.30 eV wide at half its height in the cold, and 0.33 eV at 300 K. The two states' parabolas cross 1.2 eV up, which is the classical barrier to capture without light. Any error in HSE06's gap passes into these energies. Stiff modes rule the phonons' mean energy, so the Huang–Rhys factor is a lower bound. In our tests in GaN, this method's emission peaks were 0.15 to 0.9 eV too low.", "By this method a hole also traps itself in the perfect crystal, by 0.24 eV, so no more than the rest of its depth binds it to the defect.", "With the Fermi level less than 0.50 eV below the conduction-band bottom its energy is below zero, so it would form until it had pushed the Fermi level back."]}, "run_times": {"this_property": ["Our DFT code, r²SCAN single point (18 atoms, 48 k-points): 11 s on 4 vCPUs (Intel Xeon).", "Our DFT code, HSE06 single point with band energies (18 atoms, 75 k-points, bands at 3 k-points): 97 s on 16 vCPUs (Intel Xeon).", "Our DFT code, r²SCAN single point with band energies (18 atoms, 108 k-points, bands at 4 k-points): 17 s on 4 vCPUs (Intel Xeon).", "Our DFT code, r²SCAN DFPT Γ-point phonons, permittivity and Born charges with their ground state (18 atoms, 108 k-points, further k-points of its own for the field's response): 1.8 min on 16 vCPUs (Intel Xeon).", "pydefect, finite-size charge corrections, 12 runs: 2 to 4 s each on 4 vCPUs, summing to 34 s.", "Our DFT code, r²SCAN single point, 3 runs (72 atoms, 1 k-point): from 23 s to 43 s (both of those: charged cell) on 4 vCPUs (Intel Xeon), summing to 90 s.", "Our DFT code, r²SCAN single point with band energies (18 atoms, 108 k-points, bands at 14 k-points): 33 s on 4 vCPUs (Intel Xeon).", "Its runs, timed or not, include those on the perfect crystal, and any on an element, but not those behind its hull of competing phases."]}}